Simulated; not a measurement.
{"formula": "Ca2SnP", "space_group": "Cmcm", "property": "Bader charges", "method": {"name": "r²SCAN+rVV10, with Bader's analysis of the density", "program": "our DFT code", "known_error": "In our tests on over 100 crystals, our DFT code's and VASP's mean charges of an element differed by 0.01 e in the median, and by about 0.3 e at most, in perchlorates, where our DFT code's match a calculation with all the electrons."}, "notes": ["A Bader charge is not an oxidation state: in a salt it's usually smaller, and in an alloy it also counts how the atoms share the space.", "Our own script averages the atoms' charges, and gives any maximum of the density on a bond between two like atoms of a non-metal or metalloid to those atoms.", "Electrons between the atoms, as in an electride, count as an atom's unless the density has a maximum there.", "The values leave out spin–orbit coupling."], "structure": {"cell": {"a": 4.093, "b": 20.269, "c": 5.408}, "sites": [["Ca", "4c", 0, 0.0933, 0.25], ["Ca", "4c", 0, 0.2856, 0.25], ["Sn", "4c", 0, 0.4558, 0.25], ["P", "4c", 0, 0.6866, 0.25]], "relaxed_in": "r²SCAN+rVV10", "starting_structure": "a calculated one from the Open Quantum Materials Database"}, "values": {"mean_charges_e": {"Ca": 1.4, "Sn": -0.84, "P": -1.97}, "mean_basin_volumes_Å3": {"Ca": 15.1, "Sn": 43.8, "P": 38.1}}, "ground_state": {"method": "r²SCAN+rVV10", "program": "our DFT code", "energy_above_hull_meV_per_atom": 110, "magnetic_order": "none"}, "run_times": {"this_property": ["Our DFT code, r²SCAN+rVV10 single point with Bader charges (8 atoms, 400 k-points): 10 s on 16 vCPUs (AMD EPYC)."]}}